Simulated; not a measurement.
{"formula": "SnV2Br6", "space_group": "C2/m", "property": "Mössbauer parameters", "of": {"nucleus": "119Sn"}, "method": {"name": "r²SCAN+rVV10", "program": "dft", "known_error": "In our tests its isomer shifts missed 27 measured ones by 0.12 mm/s on average, and its splittings were typically a quarter off, and too large for tin(II)."}, "notes": ["The parameters are for atoms at rest. Velocities are for the γ ray of 23.87 keV. They are calculated without the U, on the structure and in the magnetic order that r²SCAN+U+rVV10 gave. The splitting has the sign of eQVzz, for the excited level's tabulated quadrupole moment Q of −132 mb (Stone, IAEA, INDC(NDS)-0833, 2021).", "The hyperfine field rests on the calculated magnetic order, leaves out its orbital and dipolar parts, and isn't given as a value. At Sb in Pd₂MnSb it was 15% too large (Phys. Rev. C 13, OSTI 7362589).", "The isomer shift is against CaSnO₃ or SnO₂, from the density at the nucleus by a straight line that is fitted to the measured shifts of 27 sites. How well it ranks similar crystals hasn't been tested.", "Spin–orbit coupling is left out, which can move the gradients at and beside Sn. In our tests it moved some heavy elements' by next to nothing, and Bi's in Bi₂Se₃ by over half.", "The gradients are those of the magnetic state, whose order, uneven filling of the orbitals or slight distortion can give a site a gradient or an asymmetry that the structure's symmetry forbids.", "Where the asymmetry is near 1, the signs and Vzz's axis say little.", "The remaining notes are on the crystal's structure and ground state.", "In our tests on five chlorides and bromides, the gap in r²SCAN with a U was up to 1.5 eV too narrow.", "r²SCAN+U+rVV10 can choose the wrong magnetic order, or give one to a crystal that really has none."], "structure": {"cell": {"a": 14.521, "b": 3.915, "c": 9.343, "beta": 103.11}, "sites": [["Sn", "2a", 0, 0, 0], ["V", "4i", 0.3265, 0, 0.6562], ["Br", "4i", 0.0455, 0, 0.3268], ["Br", "4i", 0.3014, 0, 0.3663], ["Br", "4i", 0.3441, 0, 0.9461]], "relaxed_in": "r²SCAN+U+rVV10 (U = 1 eV on V)", "starting_structure": "a calculated one from the Alexandria database"}, "values": {"sites": {"Sn": {"isomer_shift_mm_per_s": 4.25, "quadrupole_splitting_mm_per_s": -0.34, "Vzz_1e21_V_per_m2": 3.69, "asymmetry": 0.84, "Vzz_axis": "at 70° to its shortest bond (to Br)", "contact_hyperfine_field_T": null}}}, "ground_state": {"method": "r²SCAN+U+rVV10", "program": "dft", "energy_above_hull_meV_per_atom": 42, "magnetic_order": "antiferromagnetic"}, "notes_on_the_results": {"notes": ["At Sn the calculation gives a contact hyperfine field of zero.", "By Löwdin's projections, Sn's valence shell holds 1.97 s and 1.48 p electrons, of which the p orbital along the axis of Vzz holds 0.46 electrons, and the two across it 0.51 each on average. These counts move charge from anions to cations, so they compare only between sites with like neighbours, and to about 0.03 electron. In our tests an imbalance of under 0.2 electron followed the gradient poorly. In a few test crystals an s electron was worth about +3.6 mm/s of shift, and a p electron −0.4."]}, "run_times": {"this_property": ["r²SCAN+rVV10 single point (9 atoms, 36 k-points, spin-polarised): 6 s on 4 vCPUs (AMD EPYC).", "r²SCAN+rVV10 single point (9 atoms, 144 k-points, spin-polarised): 24 s on 16 vCPUs (Intel Xeon).", "r²SCAN+rVV10 single point with electric field gradients (9 atoms, 144 k-points, spin-polarised): 16 s on 16 vCPUs (AMD EPYC).", "r²SCAN+rVV10 single point (9 atoms, 144 k-points, spin-polarised): 20 s on 16 vCPUs (AMD EPYC).", "Together these used 16 vCPU-minutes."]}}